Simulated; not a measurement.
{"formula": "BaPt2Ga4", "space_group": "Immm", "property": "electric field gradients and quadrupole couplings", "method": {"name": "r²SCAN", "program": "dft", "known_error": "These runs use's own PAW data, which differ from the ground state's."}, "notes": ["The gradients are for atoms at rest. Vzz is the tensor's principal value of largest size. A coupling is the size of eQVzz/h, for the isotope's tabulated quadrupole moment Q (Stone, IAEA, INDC(NDS)-0833, 2021).", "Spin–orbit coupling is left out, which can move the gradients at and beside Pt. In our tests it moved some heavy elements' by next to nothing, and Bi's in Bi₂Se₃ by over half.", "We haven't compared a gradient at Pt with measurement, so the known error doesn't cover it."], "caution": "Some of these results are doubtful; see the notes after them.", "structure": {"cell": {"a": 4.44, "b": 6.908, "c": 8.781}, "sites": [["Ba", "2a", 0, 0, 0], ["Pt", "4j", 0.5, 0, 0.3245], ["Ga", "8l", 0, 0.1977, 0.3521]], "relaxed_in": "r²SCAN", "starting_structure": "a calculated one from the Alexandria database"}, "values": {"sites": {"Ba": {"Vzz_1e21_V_per_m2": -1.83, "asymmetry": 0.45, "isotope": "137Ba", "quadrupole_coupling_size_MHz": 10.4, "highest_NQR_line_MHz": 5.39}, "Pt": {"Vzz_1e21_V_per_m2": 11.5, "asymmetry": 0.73, "Vzz_axis": "along c"}, "Ga": {"Vzz_1e21_V_per_m2": 1.58, "asymmetry": 0.26, "isotope": "69Ga", "quadrupole_coupling_size_MHz": 6.54, "highest_NQR_line_MHz": 3.31}}}, "ground_state": {"method": "r²SCAN", "program": "dft", "energy_above_hull_meV_per_atom": 15, "magnetic_order": "none"}, "notes_on_the_results": {"notes": ["By Löwdin's projections in the DFT code, Pt's d orbitals hold 9.01 electrons, and dxy + dx²−y² − (dxz + dyz)/2 − dz² is −0.11, with z along the axis of Vzz. These counts move charge from anions to cations, so they compare only between sites with like neighbours, and to about 0.03 electron. A positive imbalance makes Vzz more positive, but uneven p orbitals, which aren't counted, often outweigh it.", "The gradient at Pt is what is left of large parts that cancel.", "At Ba and Ga, a coarser mesh of k-points may change the gradient by up to a quarter, or by 0.04 × 10²¹ V/m² where it is small.", "The remaining notes are on the crystal's structure and ground state.", "The crystal lies 15 meV per atom above another structure of this formula, one built by analogy with a form of NdPt₂Ga₄, in space group Pnma."]}, "run_times": {"this_property": ["r²SCAN single point with electric field gradients (7 atoms, 2,880 k-points): 54 s on 4 vCPUs (Intel Xeon).", "r²SCAN single point with electric field gradients on a coarser k-mesh as a check (7 atoms, 1,536 k-points): 72 s on 4 vCPUs (Intel Xeon).", "r²SCAN single point (7 atoms, 720 k-points): 24 s on 4 vCPUs (AMD EPYC).", "Together these used 10 vCPU-minutes."]}}